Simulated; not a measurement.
{"formula": "LaZnFe2O6", "space_group": "Pm", "property": "relaxed structure and formation energy", "method": {"name": "r²SCAN+U (U = 2.5 eV on Fe)", "program": "dft", "known_error": "On oxides and halides with a U in our tests, it missed measured formation enthalpies by 0.03 eV per atom and volumes by 1% on average. Its competing phases and elements may have used any of our builds. Put on one zero, their energies agreed within 0.13 meV per atom in nine of ten, but about one magnetic run in fifty ended in another state."}, "notes": ["A learned potential took the relaxation's first steps, and DFT finished it. No distortion of lower symmetry was looked for, except any that an order of spins or orbitals brings, so the crystal may be unstable against one.", "The hull is built from a list of measured and predicted phases of these elements, in the same method. Most of those were relaxed by a learned potential and then loosely by DFT, which in a few left the potential's cell as it was.", "The energies of the metals with a U, and of O₂, F₂ and Cl₂, each have a shift that is fitted to measured formation enthalpies.", "A label such as La1 counts that element's sites, in the structure's order.", "The formation energy is relative to double hcp La, hcp Zn, Fe's fitted energy and O₂'s fitted energy.", "Its gap is called direct or indirect in the zone of the magnetic cell, which is twice as large as the crystal's primitive cell and folds its bands.", "In our tests on oxides, the gap in r²SCAN with a U missed measured ones by 0.5 eV on average, and was about as often too wide as too narrow.", "r²SCAN+U can choose the wrong magnetic order, or give one to a crystal that really has none."], "caution": "Some of these results are doubtful; see the notes after them.", "values": {"formation_energy_eV_per_atom": -2.07, "energy_above_hull_meV_per_atom": 122, "band_gap_eV": 0.24, "gap_is_direct": false, "least_direct_gap_eV": 0.55, "density_g_per_cm3": 6.09, "volume_Å3_per_atom": 11.24, "magnetic_order": "antiferromagnetic", "kind_of_order_is_decided_in_this_method": true, "net_moment_μB_per_formula_unit": 0.0, "dimensions_of_bonding": 3, "is_polar": true, "nearest_neighbours_Å": {"Fe–O": 1.82, "Zn–O": 1.95, "La–O": 2.33}, "neighbours": {"La1": "12 O at 2.33 to 3.02 Å", "La2": "9 O at 2.35 to 2.95 Å [3 more O at 3.12 to 3.19 Å]", "Zn1": "4 O (1 at 1.95, 2 at 2.01 and 1 at 2.14 Å) [ZnO₄, all to one side, with angles of 79, 96 and 131°]", "Zn2": "8 O (4 at 1.98 to 2.16 and 4 at 2.71 to 2.76 Å)", "Fe1": "6 O at 1.82 to 2.12 Å [FeO₆ octahedron, uneven bonds, angles 80 to 98°]", "Fe2": "6 O at 1.93 to 2.10 Å [FeO₆ octahedron, angles 80 to 97°]", "O1, O3 and O7": "2 Fe at 1.93 to 2.10 Å, 1 Zn at 2.06 to 2.16 Å and 2 La (1 at 2.33 to 2.52 and 1 at 2.95 to 2.97 Å)", "O2 and O6": "1 Zn at 1.95 to 2.01 Å, 2 Fe at 1.97 to 2.12 Å and 2 La at 2.57 to 3.02 Å", "O4": "1 Zn at 1.98 Å, 2 Fe at 2.03 Å and 1 La at 2.59 Å", "O5": "2 Fe at 1.82 and 1.96 Å (159° apart) and 1 La at 2.44 Å", "O8": "2 Fe at 1.87 and 1.93 Å (156° apart), 2 La at 2.51 and 2.98 Å and 2 Zn at 2.71 and 2.85 Å"}, "shortest_distances_of_other_pairs_Å": {"Zn–Fe": 3.0, "La–Fe": 3.25, "La–Zn": 3.37, "Fe–Fe": 3.72}, "lowest_mixture_of_other_formulas": [{"formula": "LaFeO3", "space_group": "Pnma", "share_of_atoms": 0.5, "formation_energy_eV_per_atom": -2.848, "structure_is_from": "the Materials Project"}, {"formula": "ZnFe2O4", "space_group": "Fd-3m", "share_of_atoms": 0.35, "formation_energy_eV_per_atom": -1.705, "structure_is_from": "the Materials Project"}, {"formula": "ZnO", "space_group": "P6_3mc", "share_of_atoms": 0.1, "formation_energy_eV_per_atom": -1.71, "structure_is_from": "the Materials Project"}, {"formula": "O2", "share_of_atoms": 0.05}], "energy_above_that_mixture_meV_per_atom": 122}, "structure": {"cell": {"a": 5.275, "b": 7.667, "c": 5.566, "beta": 93.4}, "sites": [["La", "1a", 0, 0, 0], ["La", "1b", 0.4925, 0.5, 0.4787], ["Zn", "1a", 0.4994, 0, 0.406], ["Zn", "1b", 0.9833, 0.5, 0.9103], ["Fe", "2c", 0.4912, 0.2558, 0.9989], ["Fe", "2c", 0.9888, 0.2455, 0.5013], ["O", "1a", 0.561, 0, 0.03], ["O", "1a", 0.8569, 0, 0.518], ["O", "1b", 0.0531, 0.5, 0.5311], ["O", "1b", 0.3457, 0.5, 0.0271], ["O", "2c", 0.24, 0.207, 0.7706], ["O", "2c", 0.2679, 0.1949, 0.2913], ["O", "2c", 0.7433, 0.3077, 0.7717], ["O", "2c", 0.7512, 0.2998, 0.2339]], "relaxed_in": "r²SCAN+U (U = 2.5 eV on Fe)", "before_relaxation": {"source": "a calculated one from the Alexandria database", "space_group": "Pmn2_1", "cell": {"a": 7.675, "b": 5.552, "c": 5.333}, "sites": [["La", "2a", 0, 0.2348, 0], ["Zn", "2a", 0, 0.7363, 0.4586], ["Fe", "4b", 0.249, 0.7483, 0.9891], ["O", "2a", 0, 0.2611, 0.5708], ["O", "2a", 0, 0.7585, 0.8453], ["O", "4b", 0.1897, 0.5071, 0.2484], ["O", "4b", 0.1911, 0.9685, 0.2757]]}}, "notes_on_the_results": {"notes": ["The crystal's relaxation began in space group Pmn2_1 with 20 atoms in the primitive cell, and didn't keep that symmetry.", "Through its 12 O, La1 shares faces with 3 Zn and 8 Fe, an edge with 1 Zn, and corners with 10 La and 1 Zn. Through its 9 O, La2 shares faces with 1 Zn and 4 Fe, edges with 1 Zn and 2 Fe, and corners with 8 La, 4 Zn and 2 Fe. Through its 4 O, Zn1 shares a face with 1 La, edges with 1 La and 2 Fe, and corners with 3 La and 4 Fe. Through its 8 O, Zn2 shares faces with 3 La and 2 Fe, edges with 1 La and 4 Fe, and corners with 2 La and 2 Fe. Through its 6 O, Fe1 shares faces with 3 La, edges with 3 Zn, and corners with 1 La and 6 Fe (Fe–O–Fe 134 to 159°). Through its 6 O, Fe2 shares faces with 3 La and 1 Zn, an edge with 1 La, and corners with 3 Zn and 6 Fe (Fe–O–Fe 139 to 159°).", "Another structure of this formula, one from the Materials Project in space group Imm2, lies 4 meV per atom above the crystal, which counts as a tie, and its volume is about 2% smaller.", "Against the structure on which the magnetic orders were first compared, the lowest one's relaxation strains the crystal by up to 3.1% and shifts atoms by up to 0.52 Å.", "Occupations of the d shells' natural orbitals, out of 1 for each spin, with U = 2.5 eV on Fe: Fe1, majority 1.00 × 2, 0.99, 0.98, 0.78 and minority 0.34, 0.30, 0.16, 0.15, 0.13; Fe2, majority 1.00 × 3, 0.98, 0.93 and minority 0.28, 0.26, 0.12, 0.11 × 2.", "The electrons with a U may settle in several states, and this is the lowest that a search found in this cell."]}, "run_times": {"relaxation_and_ground_state": ["The learned potential PET-OMat, first guess at the structure, which DFT may not use (20 atoms): 11 s on 4 vCPUs (AMD EPYC).", "r²SCAN+U single point, 12 runs (20 atoms): from 22 s to 67 s (both of those: 54 k-points, spin-polarised) on 4 vCPUs (Intel Xeon), summing to 9.6 min.", "r²SCAN+U single point, 33 runs (spin-polarised): from 13 s (20 atoms, 90 k-points, light settings) to 2.7 min (40 atoms, 200 k-points) on 16 vCPUs, summing to 21 min.", "r²SCAN+U search for the lowest filling of the orbitals, 4 runs (spin-polarised, light settings): from 45 s (20 atoms, 18 k-points) to 5.7 min (40 atoms, 8 k-points) on 4 vCPUs (Intel Xeon), summing to 9.1 min.", "r²SCAN+U relaxation, 18 runs (spin-polarised): from 66 s (20 atoms, 420 k-points, 3 steps) to 7.5 min (40 atoms, 96 k-points, 20 steps) on 16 vCPUs, summing to 50 min.", "r²SCAN+U single point with band energies, 3 runs (40 atoms, 90 k-points, spin-polarised): from 74 s (bands at 15 k-points) to 2.8 min (bands at 116 k-points) on 16 vCPUs (Intel Xeon), summing to 5.9 min.", "Together these used 22 vCPU-hours."]}}